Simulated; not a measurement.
{"formula": "Nb14SnSb", "space_group": "Cmmm", "property": "optical response and colour of a metal", "method": {"name": "r²SCAN", "program": "dft", "known_error": "In our tests on 21 metals, its reflectance near 633 nm missed the measured one by 4 percentage points in the median, but by 19 to 28 in copper, TiN and AuAl₂, and in an earlier test by 38 in VN."}, "notes": ["The spectrum is that of independent particles, without local fields or spin–orbit coupling. The free electrons' damping isn't calculated, but taken as 0.1 eV. The transitions between bands are smeared by 0.1 eV, and their lifetimes, which would smooth peaks and dips, are left out.", "A reflectance is a flat surface's at normal incidence, and the colour is that of its mirror reflection in daylight. They and ε are means over polarisations. The film is free-standing and has that mean ε, and the sunlight is AM1.5G. The sphere is far smaller than the wavelength, and a value for a range is a mean over photon energy.", "The lowest plasmon is taken as the first energy at which ε₁ rises through zero with an ε₂ under 2, or under 5 if that zero is sharp. The strongest peak of energy loss can lie far higher. Over 8 eV ε₁ often grazes zero, so the plasmon can be many eV wide, and another zero could have counted. Its energy hasn't been tested against measurement."], "values": {"unscreened_plasma_energy_of_free_electrons_eV": 4.45, "least_unscreened_plasma_energy_over_polarisations_eV": 3.86, "polarisation_of_plasmon_and_onset": "along a", "lowest_plasmon_eV": 20.27, "interband_onset_eV": null, "reflectance_percent": {"450 nm": 53, "550 nm": 58, "633 nm": 62, "650 nm": 63}, "permittivity_at_633_nm": {"ε1": -5.9, "ε2": 25}, "interband_ε2": {"0.5 eV": 100, "0.75 eV": 59, "1 eV": 46, "1.25 eV": 46, "1.5 eV": 38, "2 eV": 24, "3 eV": 18, "5 eV": 14}, "plasmonic_quality_−ε1/ε2_at_633_nm": 0.24, "colour_CIELAB": {"L*": 81, "a*": 1, "b*": 4, "C*": 5}, "sunlight_absorbed_by_an_opaque_piece_percent": 36, "daylight_through_a_10_nm_film_percent": 19, "width_of_hyperbolic_range_eV": 0.0, "absorption_of_a_small_sphere_in_water_um2_per_um3": {"400 to 700 nm": 12, "700 to 1350 nm": 3.6}, "mean_interband_ε2_from_800_to_2500_nm": 53}, "structure": {"cell": {"a": 6.919, "b": 9.181, "c": 9.258}, "sites": [["Nb", "2a", 0, 0, 0], ["Nb", "2b", 0.5, 0, 0], ["Nb", "4e", 0.25, 0.25, 0], ["Nb", "4f", 0.25, 0.25, 0.5], ["Nb", "8n", 0, 0.2503, 0.2567], ["Nb", "8o", 0.249, 0, 0.2416], ["Sn", "2c", 0.5, 0, 0.5], ["Sb", "2d", 0, 0, 0.5]], "relaxed_in": "r²SCAN", "starting_structure": "a calculated one from the Alexandria database"}, "ground_state": {"method": "r²SCAN", "program": "dft", "energy_above_hull_meV_per_atom": 58, "magnetic_order": "none"}, "notes_on_the_results": {"notes": ["The free electrons' plasma energy is 4.45 eV (5.4 along a, 3.9 along b and 3.9 along c). The plasmon is given for light polarised along a, where the crystal conducts best. That polarisation's ε₁ first rises through zero at 2.91 eV, but with an ε₂ of 17 that is too damped to count as a plasmon. The lowest zero that is sharp, or has little loss, is the plasmon at 20.27 eV.", "For light polarised along a, the ε₂ of the transitions between bands is already over 1 at 0.3 eV, the lowest energy that is looked at, so no onset is given. A clear window, in which it stays under 1 just above the plasmon, is looked for only where the plasmon lies under 5 eV.", "At 633 nm, depending on the polarisation, it reflects 63% along a, 62% along b and 60% along c, a contrast of 2 points by the unrounded values.", "The absorption of a small sphere of it in water has no strong, clear peak between 0.5 and 5 eV, but rises to 36 μm² per μm³ by 5 eV. The sphere's plasmon needs ε₁ near −3.5 and a small ε₂.", "From 3.33 eV to 4.25 eV, ε₁ is negative for one polarisation and positive for another, and that is the widest of several such stretches. But to count as hyperbolic it has to be larger in size than ε₂ in both, and no such range is 0.05 eV wide. Within that stretch it comes nearest at 4.07 eV, where ε is −0.61 + 19i along a, 1.9 + 19i along b and −2.0 + 19i along c."]}, "run_times": {"this_property": ["r²SCAN single point with independent-particle optics (16 atoms, 240 k-points, 120-point k-mesh for the optics, 265 bands, k·p interpolation between the k-points): 2.2 min on 16 vCPUs (Intel Xeon)."]}}